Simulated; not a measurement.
{"formula": "K3B5O8(OH)2", "space_group": "Fdd2", "property": "refractive index and optical absorption", "method": {"name": "r²SCAN by independent particles, moved to HSE06's gap, without excitons, local fields, phonons or spin–orbit coupling", "program": "dft", "known_error": "In our tests on 54 crystals with direct gaps over 1.2 eV, it missed the refractive index measured below the gap by 3% on average, while Abbe numbers were about a quarter too high, and absorption near the edge was often only half the measured."}, "notes": ["The onsets share the error of HSE06's gap. In our tests on 19 crystals other than halides to which it gave over 6 eV, HSE06 missed the measured gap, mostly an edge of absorption, by 0.65 eV on average, and was usually too narrow.", "The remaining notes are on the crystal's structure and ground state.", "The gap in r²SCAN is typically 20 to 30% too narrow, by our tests."], "structure": {"cell": {"a": 13.794, "b": 19.326, "c": 7.618}, "sites": [["K", "8a", 0, 0, 0], ["K", "16b", 0.0138, 0.2185, 0.0233], ["H", "16b", 0.1055, 0.36, 0.3301], ["B", "8a", 0, 0, 0.4933], ["B", "16b", 0.0468, 0.3818, 0.0916], ["B", "16b", 0.0689, 0.1077, 0.3546], ["O", "16b", 0.0043, 0.1477, 0.4546], ["O", "16b", 0.0531, 0.4516, 0.1101], ["O", "16b", 0.0693, 0.0371, 0.3804], ["O", "16b", 0.0889, 0.3366, 0.2066], ["O", "16b", 0.123, 0.39, 0.4909]], "relaxed_in": "r²SCAN", "starting_structure": "a calculated one from the Open Quantum Materials Database"}, "values": {"refractive_index_at_long_wavelengths": 1.5, "electronic_permittivity": 2.25, "refractive_index_at_589_nm": 1.51, "refractive_index_at_589_nm_by_polarisation": {"along a": 1.48, "along b": 1.53, "along c": 1.52}, "birefringence_at_long_wavelengths": 0.045, "birefringence_at_589_nm": 0.046, "abbe_number": 80, "onset_of_direct_absorption_at_1_per_μm_eV": 7.48, "onset_above_band_gap_eV": 0.79, "onset_of_direct_absorption_at_10_per_μm_eV": 8.69, "direct_absorption_at_589_nm_per_μm": 0, "efficiency_of_an_ideal_solar_cell_0.5_μm_thick_by_direct_absorption_percent": 0.0}, "ground_state": {"method": "r²SCAN", "program": "dft", "energy_above_hull_meV_per_atom": 3, "magnetic_order": "none"}, "notes_on_the_results": {"notes": ["Every transition is moved up by 1.16 eV, which makes the least direct gap 6.70 eV, as in HSE06. That is also its band gap, to within 0.02 eV.", "The transition across r²SCAN's least direct gap, at Γ, is weak: its Kane energy 2|p|²/m is 0.17 eV, as a mean over polarisations (0.15 along a, 0.00 along b and 0.37 along c). That is summed over the 2 transitions within about 0.03 eV of the lowest. The first transition at that point whose mean Kane energy is 1 eV or more lies 2.46 eV higher.", "Direct absorption that is under 1 per μm, but can still matter in a thick piece, begins at the least direct gap of 6.70 eV.", "Some polarisation reaches 1 per μm at 7.18 eV, and at 7.58 eV all of them do, a spread of 0.40 eV. By axis, it is first reached at 7.58 eV along a, 7.18 eV along b and 7.47 eV along c.", "Up to 14 eV, the mean ε₂, smoothed by 0.1 eV, has peaks of 2.0 at 9.9 eV and 2.2 at 11.4 eV."]}, "run_times": {"this_property": ["HSE06 single point with band energies (40 atoms, 12 k-points, bands at 4 k-points): 27 s on 16 vCPUs (AMD EPYC).", "r²SCAN single point with independent-particle optics (40 atoms, 32 k-points, 16-point k-mesh for the optics, 224 bands, k·p interpolation between the k-points): 3.2 min on 4 vCPUs (Intel Xeon).", "r²SCAN single point with independent-particle optics (40 atoms, 32 k-points, 1 k-point for the optics, 78 empty bands): 78 s on 4 vCPUs (Intel Xeon).", "Together these used 25 vCPU-minutes."]}}